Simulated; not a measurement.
{"what": "the As 3d XPS line, atom by atom", "series": ["the As 3d line in this stack, by the atom's bonds and depth, with typical atoms of the commonest and the most unlike bondings"], "stack": "HfO₂ on Ga-terminated GaAs(001)", "model": "The clean cell has 215 atoms and is 11.3 × 11.3 Å in the plane. It repeats 15 Å of GaAs and 13 Å of amorphous HfO₂, with no vacuum. The cell is a periodic stack of 15 Å of GaAs(001), at its own r²SCAN lattice in the plane, and 13 Å of amorphous HfO₂, of about 9.5 g/cm³. The channel's two faces have 30 Ga–O and 2 Ga–H bonds. The film has just enough oxygen to close every shell. The learned potentials NEP89 and PET-MAD melted the film and cooled it over about 160 ps, with restraints that kept the faces' chosen bonds, the layers and a small dipole, and kept it from crystallising. It was chosen from several such quenches for a clean gap and a weak field in the channel, in r²SCAN. r²SCAN made and undid 12 defects in it, to let it settle, and relaxed its atoms and its period. A real interface has many local structures, and this is only one model.", "method": "XPS binding energies by ΔSCF in VASP 6.6.1, with plane waves to 420 eV and PAW potentials, in the screened hybrid HSE06, the meta-GGA r²SCAN and the GGA PBEsol, each self-consistent. A binding energy is the total energy with one core electron taken from one atom, less the ground state's, with the atoms held. The valence electrons relax about the hole. The hole is spherical and has no spin, and the other core electrons are frozen, so there are no multiplets, spin–orbit splittings, satellites or widths. The structures were relaxed beforehand in our DFT code's HSE06. The runs have the one k-point (¼, ¼, ¼). The electron leaves the cell, and the hole's periodic images are removed by this study's own solution of Komsa and Pasquarello's model, with the layers' calculated optical permittivities. That leaves a lone hole at its nearest interface, with the thick layer on each side going on for ever, and with any layer of under 8.5 Å between them as it is. No layer has free carriers. The PAW files are As_GW, Ga_d, H, Hf_sv_GW and O. VASP's warning from BRMIX comes once, as a charged cell's run starts from neutral atoms' densities, and is harmless there. Where mixing didn't settle, a run went on by direct minimisation, and any error from FEXCP is that first try's.", "known_errors": "Against measurements, this study's HSE06 values (r²SCAN's at metals) were off on average by 0.32 eV (28.4%) in 55 shifts of atoms at interfaces or defects (with the right sign in 50 of the 51 of 0.3 eV or more), 0.33 eV (12.1%) in 16 shifts between layers (with the right sign in 16 of the 16 of 0.3 eV or more) and 0.42 eV (42% of a typical shift of 1 eV) in 38 lines counted from another element's or from a metal's Fermi level. Our marks are 25% with nine right signs in ten for each of the first two groups, and 0.5 eV for the third. By those, the first misses. Without GeO₂'s values, whose miss led us to change Ge's PAW file, the first group was 0.29 eV (26.6%) off, and the first misses. 49 more measured values have no calculated one. A measured peak's assignment to a bonding is itself often inferred, and some were measured on another shell, as Ga's and Ge's 3d. Of the shifts in the first two groups, As's 2 were 0.53 eV (54%) off. As a test of the frozen core, HSE06's shifts between gas molecules were set against all-electron ΔSCF in PySCF: As 3d was, in one shift, 0.16 eV (4%) too large. In r²SCAN, a cell of twice the area moved six shifts in three clean stacks by up to 0.04 eV (4% of a shift of 1 eV), and a 4 × 4 mesh of k-points by up to 0.01. A shift between two layers includes this model's interface dipole. Its error can only be judged from the band offsets, which have the functional's own error too. In our DFT code's HSE06 its barrier for holes from GaAs into amorphous HfO₂, as a mean over its interfaces, is 0.19 eV (8%) under the median of 3 laboratories' measurements, which span 0.8 eV.", "conventions": "A shift is positive where the binding energy is higher, and counts from a layer's mean line in the clean stack: As 3d from that of the GaAs. A mean line is that of the layer's regular inner atoms, with their mean initial state and the mean screening of up to three of them. A shift's initial-state part is that of the core's Kohn–Sham level in the ground state, and its final-state part is the rest, which comes from how the hole is screened. Each binding energy is calculated as a difference from the same line in a gas. A shift uses no measured value. The valence edge of GaAs is its bulk's, at the layer's middle in the clean stack, in each functional's own bands, and a crystal's includes spin–orbit coupling. Its distance from this cell's last filled level is our DFT code's, with r²SCAN's for PBEsol. A measurement from the Fermi level is higher by that level's height over the edge. An IAO charge is an atom's charge in our DFT code's intrinsic atomic orbitals, in HSE06, without the hole. Atoms keep their numbers in the clean stack. A depth counts from the plane that divides two layers, which an interface's own atoms can lie on either side of. Interface 1 is the upper cation-terminated (001) face of GaAs under HfO₂. Interface 2 is the lower cation-terminated (001) face of GaAs under HfO₂.", "mean_lines": [{"line": "As 3d", "layer": "GaAs", "inner_atoms": 24, "of_which_a_hole_counts_in_the_mean": 1, "shift_eV": "the zero", "As 3d binding energy from the valence edge of GaAs, less that of gaseous AsH₃ from the vacuum, eV": {"HSE06": -8.34, "r²SCAN": -8.22, "PBEsol": -7.88}, "standard_deviation_of_their_initial_state_shifts_in_PBEsol_eV": 0.03, "slope_of_the_layer's_initial_state_shifts_along_z_in_PBEsol_eV_per_nm": -0.04, "part of the line that is screening by the other layers, in the continuum model, eV": 0.02}], "atoms_with_a_hole": [{"atom": "As48", "place": "7.6 Å into the GaAs from interface 1", "bonds_angstrom": {"Ga56": 2.447, "Ga40": 2.449, "Ga35": 2.452, "Ga51": 2.455}, "iao_charge": -0.08, "As 3d shift, eV": {"HSE06": 0.0, "r²SCAN": 0.0, "PBEsol": 0.0}, "parts_of_PBEsol's_shift_eV": {"initial_state": 0.0, "final_state": 0.0}}, {"atom": "As75", "place": "2.2 Å into the GaAs from interface 1", "bonds_angstrom": {"Ga81": 2.38, "Ga67": 2.407, "Ga66": 2.442, "Ga84": 2.442}, "iao_charge": -0.15, "As 3d shift, eV": {"HSE06": -0.22, "r²SCAN": -0.22, "PBEsol": -0.22}, "parts_of_PBEsol's_shift_eV": {"initial_state": -0.33, "final_state": 0.11}}], "agreement_of_the_functionals_on_those_shifts": {"margin": 0.1, "all methods": {"on_each_atom's_sign": {"agree": 1, "disagree": 0, "too_close_to_tell": 1}, "on_each_pair's_order": {"agree": 1, "disagree": 0}}, "r²SCAN against HSE06": {"on_each_atom's_sign": {"agree": 1, "disagree": 0, "too_close_to_tell": 1}, "on_each_pair's_order": {"agree": 1, "disagree": 0}, "mean_difference": 0.0, "mean_absolute_difference_as_percent_of_the_mean_size": 0.0, "mean_absolute_difference_in_changes_between_atoms_as_percent_of_their_mean_size": 0.0}, "PBEsol against HSE06": {"on_each_atom's_sign": {"agree": 1, "disagree": 0, "too_close_to_tell": 1}, "on_each_pair's_order": {"agree": 1, "disagree": 0}, "mean_difference": 0.0, "mean_absolute_difference_as_percent_of_the_mean_size": 0.0, "mean_absolute_difference_in_changes_between_atoms_as_percent_of_their_mean_size": 0.0}}, "PBEsol's initial-state shifts of all the As atoms, with no hole": [{"layer": "GaAs", "bonded_to": "four Ga", "atoms": 40, "mean_eV": -0.04, "range_eV": [-0.33, 0.06]}], "median minutes for one hole on 32 CPUs, with each functional starting from the last one's orbitals": {"PBEsol": 6.8, "r²SCAN": 7.8, "HSE06": 45.7}, "run_times": ["single points of the ground state in VASP, in PBEsol, then r²SCAN, then HSE06 (215 atoms): 4,150 s on 32 vCPUs (Intel Xeon).", "single points with a core hole in VASP, in PBEsol, then r²SCAN, then HSE06, 2 runs (215 atoms): 3,204 to 4,030 s each on 32 vCPUs (AMD EPYC, Intel Xeon)."]}